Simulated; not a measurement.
{"material": "amorphous SiO₂/largely crystalline HfO₂ with an oxide layer of 50% B and 50% Dy", "family": "dipole layers between amorphous silica and largely crystalline hafnia", "design": {"dopant": "B", "codopant": "Dy", "share": 50}, "added_cations_1e14_per_cm2": {"B": 3.63, "Dy": 3.63}, "method": "Learned potentials made this structure. NEP89 quenched the two films, and PET-MAD relaxed them, and then, with every mass set to 25 u, melted the middle of the stack at 5000 K, held it at 3200 K for 4.5 ps, cooled it to 1400 K in 9 ps and then to 100 K, and relaxed it. r²SCAN in our DFT code at 500 eV (PAW, Γ point, dipole correction) then relaxed it for up to 12 steps, towards 0.12 eV/Å. Atoms tagged 0 stayed where the potentials put them, and those tagged 2 moved as one body. The undoped stacks' and crystalline oxides' values were calculated beforehand in our DFT code, with the same PAW files. A threshold shift is the vacuum step of a blank, which is the same stack with a layer of HfO₂, less this stack's. The learned potential is poor for open 4f shells, so it melted Y in place of Dy, and only the DFT relaxation tells the two apart. There Dy is trivalent, with its 4f electrons held in the core, so their levels are left out of the gap.", "check_against_measurements": "This method missed its check: for six elements, differences between mean shifts were 0.32 V off, where 0.25 was allowed and predicting no change gives 0.44. That supports a large change's direction, and not its size. The other quantities are unchecked. No measured shift was compared for B. Measured with Dy alone, in other stacks: about −0.25 V from a 1 nm cap, of which an unknown share reached the interface (Van Elshocht et al., Journal of Vacuum Science and Technology B 27, 209, 2009).", "limits": "There is no silicon channel, gate metal or fixed charge, and the layer was put at the interface by hand. The potentials have no explicit long-range electrostatics. PET-MAD's energies favour large dipoles more than r²SCAN's do, so it probably exaggerates differences between layers. The slab's free faces can set its gap. The melt's height is fixed by an assumed volume for each oxide, which the added thickness mostly repeats.", "note": "This is one small glass. Its step scatters from glass to glass by 0.6 to 1.2 V, depending on the layer, so only the mean of many is a prediction. A state's shares are as our DFT code divides it among the atoms, and another division would give other shares.", "caution": "Some of these results are doubtful; see the notes after them.", "zero_of_the_shifts": "The blank only adds HfO₂ to HfO₂, which should shift nothing, yet its vacuum step lies 0.26 ± 0.05 V from that of the stack with no layer, for an unknown cause. So the zero of these shifts is unsure by about that much, and those from the blank were mostly more negative than the measured ones.", "threshold_shift_of_all_cells_V": {"mean": -0.361, "standard_error": 0.077, "cells": 128, "mean_from_the_stack_with_no_layer": -0.097}, "r2SCAN": {"vacuum_step_hafnia_less_silica_eV": -1.083, "slab_gap_eV": 4.143, "highest_filled_state_shares": {"Si": 0.03, "O": 0.96, "Hf": 0.0, "B": 0.0, "Dy": 0.01}, "lowest_empty_state_shares": {"Si": 0.0, "O": 0.4, "Hf": 0.6, "B": 0.0, "Dy": 0.0}, "threshold_shift_V": -0.83, "largest_force_left_eV_per_angstrom": 0.116, "dopants": {"B": {"effective_coordination_number": 2.97, "oxygen_bond_angstrom": 1.368, "share_of_its_oxygens_on_Si": 0.55, "share_of_its_oxygens_on_Hf": 0.27}, "Dy": {"effective_coordination_number": 4.85, "oxygen_bond_angstrom": 2.251, "share_of_its_oxygens_on_Si": 0.5, "share_of_its_oxygens_on_Hf": 0.5}}, "Si_O_Si_bridges": 42, "oxygens_on_one_Si": 12, "O_O_bonds": 0}, "structure_from_the_learned_potentials": {"cell_angstrom": [10.5, 10.5, 29.0], "elements": "Si Si O O O O Si Si O Si Si Si O O Si O O O O O Si Si Si O Si Si O O Si Si O Si O O O O O Si Si O O O O O O O O O O O Si O Si O O O Si O O O Si O O O O O O O O Si Si O O O O O O O O Hf Hf O Hf Hf O O Hf O O Hf Hf O O O Hf O O O O O O O Hf O O Hf Hf Hf Hf O O Hf Hf O O O Hf Hf O O O O O O Hf O O Hf Hf O O O O Hf O O Hf O O O Hf O Hf O B O O Dy O O O O O B O O B O B O Dy Dy O Dy", "tags": "01010001011101111101010101100000111011110001101110110101101000011001101012222211222222211221121212121111111222211221222111212212121221111122111111111111111111111111", "positions_angstrom": [[0.085, 1.847, 6.394], [1.093, 8.193, 9.383], [5.733, 1.923, 9.056], [1.581, 3.675, 11.921], [9.48, 2.924, 5.762], [9.494, 8.159, 6.334], [8.336, 3.964, 6.389], [1.926, 8.915, 12.028], [6.788, 7.422, 6.104], [3.123, 3.215, 11.569], [6.921, 2.094, 10.243], [4.837, 5.37, 13.22], [6.843, 3.628, 5.815], [2.25, 4.674, 15.581], [4.728, 7.772, 11.452], [3.144, 1.605, 11.935], [5.591, 8.969, 12.124], [0.098, 3.321, 14.204], [8.656, 5.58, 6.285], [9.658, 10.169, 12.983], [0.212, 9.227, 6.685], [0.44, 4.303, 12.93], [4.4, 2.756, 8.661], [9.457, 4.53, 12.331], [8.275, 7.118, 6.766], [8.866, 7.242, 9.845], [1.507, 9.271, 10.524], [4.267, 8.167, 5.322], [3.259, 9.254, 6.072], [3.869, 7.798, 8.441], [1.657, 8.867, 5.961], [5.261, 3.991, 6.076], [3.639, 6.161, 13.989], [8.239, 5.937, 10.522], [6.004, 4.975, 14.246], [4.216, 2.88, 5.451], [5.259, 6.332, 11.957], [6.859, 1.264, 13.264], [9.455, 8.676, 12.456], [3.585, 3.274, 9.995], [1.594, 2.156, 5.844], [10.28, 0.24, 6.198], [2.362, 7.375, 8.869], [4.74, 7.919, 9.821], [3.189, 7.944, 11.962], [8.092, 7.309, 8.386], [8.322, 1.607, 9.541], [2.264, 10.18, 13.046], [7.284, 3.611, 10.78], [3.715, 9.208, 7.643], [8.67, 4.456, 10.927], [8.798, 8.446, 10.96], [5.203, 6.975, 6.001], [8.844, 7.81, 13.661], [8.313, 3.641, 7.97], [0.618, 8.2, 12.655], [9.502, 2.17, 14.744], [0.012, 2.103, 7.995], [10.477, 7.058, 9.673], [4.516, 6.73, 7.441], [3.172, 1.799, 6.122], [5.078, 5.465, 5.376], [3.427, 1.845, 7.732], [4.156, 4.029, 12.504], [9.822, 3.758, 9.997], [3.462, 0.288, 5.565], [4.916, 3.97, 7.688], [8.3, 5.852, 16.254], [6.543, 1.37, 11.662], [9.313, 2.744, 8.863], [2.184, 5.929, 14.626], [0.502, 9.185, 8.303], [0.051, 0.645, 17.984], [4.235, 4.186, 21.865], [1.758, 2.431, 23.623], [4.567, 5.936, 23.677], [9.817, 2.429, 23.677], [1.759, 5.933, 23.623], [8.033, 0.683, 18.083], [9.078, 6.092, 18.152], [3.124, 9.433, 22.15], [7.007, 9.434, 23.621], [5.712, 7.682, 23.251], [0.461, 4.178, 23.252], [4.235, 0.684, 21.866], [1.707, 7.684, 21.664], [0.46, 7.679, 23.251], [2.448, 7.054, 17.731], [8.196, 4.13, 18.163], [0.463, 0.679, 23.252], [8.375, 9.432, 22.15], [2.738, 0.981, 17.945], [5.531, 5.908, 19.844], [9.487, 0.68, 21.865], [4.201, 2.429, 18.273], [6.958, 7.679, 21.664], [5.532, 4.337, 17.803], [1.758, 9.431, 23.623], [0.329, 9.367, 19.75], [7.009, 5.934, 23.624], [0.26, 5.711, 19.494], [2.829, 9.384, 19.794], [6.772, 4.194, 19.591], [5.298, 0.66, 17.957], [5.599, 2.492, 19.721], [1.294, 7.535, 19.502], [1.43, 4.017, 19.491], [3.124, 5.935, 22.15], [5.71, 0.682, 23.252], [4.566, 9.432, 23.676], [7.005, 2.431, 23.622], [4.063, 9.591, 18.216], [9.317, 9.481, 18.244], [9.818, 5.93, 23.674], [1.707, 4.182, 21.667], [4.984, 7.7, 18.041], [8.374, 2.429, 22.151], [8.375, 5.93, 22.149], [4.564, 2.436, 23.678], [8.06, 9.417, 19.997], [2.882, 2.401, 20.016], [7.797, 7.776, 17.992], [9.485, 4.178, 21.866], [8.092, 2.419, 20.021], [3.125, 2.434, 22.15], [6.957, 0.681, 21.665], [0.266, 2.367, 19.876], [5.71, 4.183, 23.253], [9.338, 2.328, 18.281], [6.955, 4.184, 21.667], [9.216, 9.259, 16.199], [1.707, 0.684, 21.665], [9.486, 7.681, 21.862], [6.552, 7.751, 19.588], [10.384, 7.657, 18.004], [2.82, 5.965, 19.999], [6.706, 0.669, 19.563], [2.966, 4.097, 18.111], [4.236, 7.684, 21.863], [9.817, 9.43, 23.676], [1.418, 0.661, 19.528], [1.766, 7.353, 15.41], [4.109, 5.848, 18.422], [5.516, 9.476, 19.797], [6.046, 9.082, 13.432], [3.333, 1.363, 14.308], [1.04, 5.678, 13.501], [1.752, 2.733, 16.105], [5.868, 8.202, 14.411], [8.278, 1.97, 13.667], [4.25, 2.518, 16.086], [0.431, 3.532, 17.673], [5.717, 2.003, 14.248], [2.943, 0.89, 13.06], [8.729, 2.662, 16.087], [0.183, 1.144, 15.184], [2.347, 7.841, 16.579], [8.049, 6.012, 19.946], [4.484, 1.962, 14.873], [2.762, 9.114, 16.632], [0.272, 9.519, 14.762], [7.71, 7.823, 15.461], [6.801, 10.227, 13.721], [6.997, 4.134, 15.967]]}, "structure_after_r2SCAN": {"cell_angstrom": [10.5, 10.5, 29.0], "elements": "Si Si O O O O Si Si O Si Si Si O O Si O O O O O Si Si Si O Si Si O O Si Si O Si O O O O O Si Si O O O O O O O O O O O Si O Si O O O Si O O O Si O O O O O O O O Si Si O O O O O O O O Hf Hf O Hf Hf O O Hf O O Hf Hf O O O Hf O O O O O O O Hf O O Hf Hf Hf Hf O O Hf Hf O O O Hf Hf O O O O O O Hf O O Hf Hf O O O O Hf O O Hf O O O Hf O Hf O B O O Dy O O O O O B O O B O B O Dy Dy O Dy", "tags": "01010001011101111101010101100000111011110001101110110101101000011001101012222211222222211221121212121111111222211221222111212212121221111122111111111111111111111111", "positions_angstrom": [[0.085, 1.847, 6.394], [1.044, 8.125, 9.344], [5.733, 1.923, 9.056], [1.462, 3.304, 11.813], [9.48, 2.924, 5.762], [9.494, 8.159, 6.334], [8.336, 3.964, 6.389], [1.839, 8.658, 11.998], [6.788, 7.422, 6.104], [3.044, 2.98, 11.513], [6.919, 2.025, 10.205], [4.741, 5.158, 13.151], [6.843, 3.628, 5.815], [2.253, 4.322, 15.375], [4.624, 7.557, 11.412], [3.138, 1.352, 11.782], [5.412, 8.754, 12.152], [0.062, 2.991, 14.11], [8.656, 5.58, 6.285], [9.521, 9.801, 13.164], [0.212, 9.227, 6.685], [0.356, 3.973, 12.825], [4.4, 2.756, 8.661], [9.346, 4.291, 12.354], [8.275, 7.118, 6.766], [8.861, 7.166, 9.819], [1.368, 9.144, 10.556], [4.267, 8.167, 5.322], [3.259, 9.254, 6.072], [3.869, 7.798, 8.441], [1.657, 8.867, 5.961], [5.261, 3.991, 6.076], [3.569, 5.992, 13.923], [8.23, 5.879, 10.532], [5.93, 4.803, 14.167], [4.216, 2.88, 5.451], [5.15, 6.09, 11.86], [6.862, 1.018, 13.118], [9.371, 8.383, 12.455], [3.558, 3.219, 9.984], [1.594, 2.156, 5.844], [10.28, 0.24, 6.198], [2.362, 7.375, 8.869], [4.74, 7.843, 9.81], [3.054, 7.643, 11.834], [8.092, 7.309, 8.386], [8.337, 1.584, 9.518], [2.269, 9.922, 12.952], [7.229, 3.53, 10.787], [3.715, 9.208, 7.643], [8.605, 4.385, 10.933], [8.834, 8.392, 10.892], [5.203, 6.975, 6.001], [8.621, 7.294, 13.335], [8.313, 3.641, 7.97], [0.55, 7.953, 12.675], [9.483, 1.781, 14.566], [0.012, 2.103, 7.995], [10.458, 6.948, 9.568], [4.516, 6.73, 7.441], [3.172, 1.799, 6.122], [5.078, 5.465, 5.376], [3.427, 1.845, 7.732], [4.003, 3.796, 12.532], [9.795, 3.758, 9.997], [3.462, 0.288, 5.565], [4.916, 3.97, 7.688], [8.228, 5.237, 15.999], [6.513, 1.183, 11.54], [9.313, 2.744, 8.863], [2.109, 5.594, 14.455], [0.502, 9.185, 8.303], [-0.121, 0.046, 17.712], [4.026, 3.591, 21.599], [1.549, 1.836, 23.357], [4.358, 5.341, 23.411], [9.608, 1.833, 23.411], [1.549, 5.338, 23.357], [7.86, 0.098, 17.818], [8.93, 5.489, 17.894], [2.915, 8.838, 21.884], [6.798, 8.839, 23.355], [5.503, 7.087, 22.985], [0.252, 3.583, 22.986], [4.026, 0.089, 21.6], [1.498, 7.088, 21.398], [0.251, 7.084, 22.985], [2.272, 6.528, 17.523], [8.005, 3.541, 17.908], [0.254, 0.084, 22.986], [8.166, 8.836, 21.884], [2.57, 0.472, 17.678], [5.326, 5.356, 19.608], [9.278, 0.085, 21.599], [4.044, 1.865, 18.072], [6.748, 7.084, 21.398], [5.376, 3.826, 17.594], [1.549, 8.836, 23.357], [0.146, 8.794, 19.498], [6.8, 5.339, 23.358], [0.069, 5.138, 19.275], [2.653, 8.829, 19.546], [6.588, 3.637, 19.34], [5.118, 0.102, 17.722], [5.432, 1.922, 19.495], [1.1, 6.958, 19.272], [1.252, 3.459, 19.246], [2.914, 5.34, 21.884], [5.501, 0.087, 22.986], [4.357, 8.837, 23.41], [6.796, 1.836, 23.356], [3.904, 9.029, 17.984], [9.138, 8.887, 18.005], [9.609, 5.334, 23.408], [1.498, 3.587, 21.401], [4.803, 7.141, 17.771], [8.165, 1.834, 21.885], [8.165, 5.335, 21.883], [4.355, 1.84, 23.412], [7.865, 8.818, 19.731], [2.696, 1.831, 19.769], [7.634, 7.166, 17.718], [9.276, 3.583, 21.6], [7.917, 1.825, 19.749], [2.915, 1.839, 21.884], [6.748, 0.086, 21.399], [0.091, 1.791, 19.586], [5.5, 3.588, 22.987], [9.168, 1.747, 18.01], [6.746, 3.588, 21.401], [9.108, 8.666, 15.967], [1.498, 0.089, 21.399], [9.276, 7.086, 21.596], [6.375, 7.168, 19.313], [10.218, 7.069, 17.763], [2.626, 5.365, 19.734], [6.538, 0.096, 19.299], [2.78, 3.519, 17.846], [4.027, 7.089, 21.597], [9.608, 8.834, 23.41], [1.242, 0.089, 19.25], [1.518, 6.922, 15.255], [3.936, 5.293, 18.162], [5.336, 8.899, 19.533], [5.935, 8.878, 13.431], [3.438, 1.039, 14.12], [1.021, 5.347, 13.297], [1.705, 2.393, 15.936], [5.772, 8.017, 14.427], [8.318, 1.686, 13.414], [4.266, 2.144, 15.938], [0.241, 3.043, 17.425], [5.786, 1.839, 14.133], [2.976, 0.604, 12.894], [8.591, 2.114, 15.877], [0.203, 0.819, 15.054], [2.084, 7.357, 16.434], [7.856, 5.424, 19.681], [4.527, 1.665, 14.712], [2.413, 8.653, 16.508], [0.31, 9.173, 14.825], [7.62, 7.21, 15.187], [6.71, 10.02, 13.63], [6.819, 3.586, 15.761]]}, "notes_on_the_results": {"known_limit": "Where our DFT code holds a lanthanide's 4f shell in the core, it uses pslibrary's PAW files with an added f projector. That projector was set by agreement with VASP, so a repeat in VASP isn't wholly independent. "}, "run_times": ["melt and quench of 2 cells with the learned potential PET-MAD, 64 runs (164 atoms): 2,063 to 5,415 s each on 4 vCPUs (AMD EPYC, Intel Xeon).", "r²SCAN relaxation in our DFT code, 128 runs (164 atoms): 121 to 945 s each on 16 vCPUs (AMD EPYC, Intel Xeon).", "HSE06 single point in our DFT code, 4 runs (164 atoms): 488 to 1,310 s each on 16 vCPUs (AMD EPYC, Intel Xeon)."]}